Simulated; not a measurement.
{"material": "amorphous Hf₅₉Ta₄₁ oxide", "nominal_atomic_percent": {"Hf": 18.41, "O": 68.8, "Ta": 12.79}, "how_its_cells_were_made": "The learned potential PET-MAD-S 1.6 cooled 6 melts of about 97 atoms (starting temperature 4300 to 4500 K) at 94 to 99 K/ps, with its pressure corrected to DFT's, to 45% of their starting temperature, and then to 300 K in a few ps. VASP, in r²SCAN+rVV10 without spin, then relaxed each glass's atoms and volume at 0 K. Springs kept the hot anions from pairing. So fast a quench leaves more disorder than a real glass has, and the composition may really crystallise or unmix.", "cell": "Number 4 of 6. One cell's values scatter about the glass's.", "atoms_in_the_cell": {"Hf": 18, "O": 66, "Ta": 12}, "structure": {"method": "A learned potential's quench, last relaxed in r²SCAN+rVV10 by our DFT code.", "cubic_cell_side_angstrom": 10.659, "positions_angstrom": {"Hf": [[5.47, 5.51, 0.96], [8.29, 6.24, 2.73], [4.73, 1.12, 7.91], [0.1, 6.4, 0.02], [2.54, 3.78, 9.92], [6.05, 4.36, 4.45], [10.14, 8.23, 7.95], [2.91, 7.91, 1.99], [0.1, 10.62, 2.69], [7.63, 6.0, 9.27], [7.8, 9.74, 3.62], [8.85, 5.65, 5.89], [1.36, 5.49, 7.22], [8.35, 3.46, 0.65], [2.35, 2.51, 4.71], [8.17, 8.6, 0.58], [2.95, 0.72, 0.34], [0.46, 7.98, 4.59]], "O": [[8.15, 7.09, 7.32], [5.43, 9.76, 7.79], [6.37, 9.81, 0.57], [10.61, 6.93, 6.37], [0.8, 1.79, 3.31], [8.24, 4.63, 7.75], [10.41, 4.38, 6.5], [7.18, 8.93, 5.36], [1.98, 2.47, 0.86], [4.06, 4.46, 0.19], [3.61, 8.21, 8.85], [6.13, 1.77, 9.21], [2.76, 7.08, 6.56], [6.69, 8.14, 9.3], [8.98, 10.07, 1.88], [9.78, 6.49, 4.13], [7.45, 8.07, 2.59], [0.36, 1.57, 8.6], [3.38, 1.13, 3.65], [4.17, 9.69, 5.39], [1.62, 4.13, 3.38], [6.15, 2.31, 4.38], [10.03, 2.0, 1.12], [8.04, 3.79, 5.12], [3.16, 2.0, 9.2], [7.32, 6.61, 0.61], [9.66, 7.28, 1.48], [8.99, 2.1, 7.02], [0.86, 4.07, 8.66], [1.49, 9.23, 3.05], [9.36, 4.88, 9.96], [7.34, 6.06, 4.61], [6.69, 4.79, 2.48], [4.03, 6.12, 2.49], [0.76, 6.79, 8.76], [8.67, 9.62, 7.51], [2.95, 10.45, 7.6], [3.53, 9.54, 0.99], [5.99, 10.53, 3.39], [6.32, 0.92, 6.39], [1.98, 6.92, 3.76], [0.75, 9.3, 6.37], [1.08, 4.68, 0.61], [5.35, 7.49, 6.84], [4.7, 7.39, 0.59], [6.83, 4.36, 10.44], [0.36, 9.84, 8.89], [4.45, 0.03, 9.76], [3.89, 1.84, 6.09], [1.72, 7.31, 0.7], [2.42, 4.48, 5.73], [0.89, 0.04, 0.7], [5.62, 4.12, 6.55], [1.15, 1.51, 6.0], [8.6, 0.93, 4.31], [5.7, 5.78, 8.69], [8.68, 10.3, 10.06], [9.84, 9.39, 4.15], [4.1, 3.74, 3.78], [3.18, 4.97, 8.23], [8.95, 2.35, 9.66], [9.21, 7.59, 9.68], [7.3, 1.92, 1.33], [9.52, 4.39, 2.09], [4.54, 1.58, 1.16], [4.66, 5.89, 5.09]], "Ta": [[7.07, 8.79, 7.18], [9.7, 3.47, 8.2], [4.89, 0.73, 4.63], [0.6, 3.34, 1.96], [7.77, 1.94, 5.58], [3.8, 8.62, 6.93], [10.13, 0.72, 10.14], [3.15, 5.38, 4.05], [4.68, 5.56, 7.18], [4.96, 8.78, 10.02], [6.07, 1.04, 0.28], [1.16, 0.24, 7.33]]}}, "density": {"method": "The volume that VASP's r²SCAN+rVV10 gave after the learned potential's quench.", "known_error": "It was 4% from the measured density (root mean square) in 45 oxide glasses and dense films.", "g_per_cm3": 8.83}, "thermal_conductivity": {"method": "Calculated by the harmonic theory of Allen and Feldman, in r²SCAN+rVV10 without spin, by our plane-wave PAW DFT code. That relaxed the cell's atoms again at its volume, to 0.003 eV/Å, and found its force constants by perturbation theory, at 500 eV and Γ. They were interpolated to 4×4×4 wavevectors, with the long-ranged forces of the Born charges. A mode's diffusivity sums its couplings to the others by the heat flux, and we gave that sum's delta function a Gaussian's standard deviation of 1.2 meV, which is four spacings of the lower half of the modes. The modes have Bose–Einstein statistics, and the structure is frozen at every temperature. Anharmonicity, the long free paths of sound waves, any electrons' heat and a film's interfaces are left out.", "known_error": "It usually reads low, and it failed its check on films. For about 55 bulk oxide glasses at room temperature, it gave a median 0.8 of the measured value, and 0.65 to 1.1 for eight in ten. About a quarter of those were measured as diffusivities, which we multiplied by our own heat capacities. For 19 oxide and nitride films the median was 0.8 too, but that range was 0.5 to 1.6, and it predicted the changes between one laboratory's films no better than assuming none. In–Zn and In–Ga–Zn oxides read 0.45 to 0.75, and no oxide of Hf or Zr could be checked. Other temperatures are nearly unchecked, and the cold values can be much lower still, as Si₃N₄'s was at 100 K.", "cautions": ["Some of these results are doubtful; see the notes after them."], "at_300_k_w_per_m_k": 0.764, "along_x_y_and_z_at_300_k_w_per_m_k": [0.757, 0.756, 0.779], "by_temperature_w_per_m_k": {"100 K": 0.368, "150 K": 0.51, "200 K": 0.62, "250 K": 0.703, "300 K": 0.764, "400 K": 0.843, "500 K": 0.888, "600 K": 0.915}, "notes_on_the_results": {"cautions": ["In this cell, the Bragg reflections are near or over our limit for a glass, so there may be some crystalline order."]}}, "dielectric_response": {"method": "Perturbation theory in r²SCAN+rVV10 by our DFT code, on a shifted 2×2×2 mesh, with the ions' part from the harmonic modes at Γ. One soft mode can dominate that part in a cell.", "known_error": "These weren't themselves checked against measurements. In 356 oxide cells both constants were a median 2% above those of a method in VASP, whose static constant erred by about 25% against measured oxides. That one was 1.6 to 1.8 times too high for five of nine films with much La or Zr, and only 0.4 to 0.6 of the four highest measured constants, those of Nb₂O₅, SrTa₂O₆, LaLuO₃ and a bismuth borate.", "electronic_dielectric_constant": 4.37, "static_dielectric_constant": 17.3, "mean_born_charges_e": {"Hf": 5.14, "O": -2.44, "Ta": 5.73}}, "run_times": ["r²SCAN+rVV10 relaxation, perturbation theory with a field and Allen–Feldman sums in our DFT code (96 atoms): 664 s on 16 vCPUs (AMD EPYC)."]}